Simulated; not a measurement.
{"formula": "HgCdTe2", "space_group": "P3m1", "property": "spontaneous polarisation and its reversal", "method": {"name": "r²SCAN+rVV10, with a search for a non-polar structure from which the Berry phase could be followed, at 0 K", "program": "The DFT code, with our own scripts for that search", "known_error": "In our tests on eight crystals a second program repeated the reference's energy within about 4 meV per atom, but those references all had sound paths to their crystals, and lay less than 200 meV per atom above them."}, "notes": ["The reference was relaxed with its symmetry held, and is given with its own axes, origin and order of sites.", "The search went on to far references, which take a large shear, or a shift of over 1.2 Å for some atom or 0.56 Å as a root mean square.", "The values leave out spin–orbit coupling.", "The remaining notes are on the crystal's structure and ground state.", "With spin–orbit coupling a gap in r²SCAN+rVV10 is usually too narrow, so it needn't be nearer the real one than the gap without."], "caution": "Some of these results are doubtful; see the notes after them.", "values": {"spontaneous_polarisation_μC_per_cm2": null, "switching_barrier_upper_bound_meV_per_atom": null, "polar_well_depth_upper_bound_meV_per_atom": null, "ideal_switching_field_upper_bound_MV_per_cm": null, "reference_energy_above_the_crystal_meV_per_atom": 141, "reference_structure": {"space_group": "P-6m2", "cell": {"a": 4.835, "c": 6.733}, "sites": [["Hg", "1a", 0, 0, 0], ["Cd", "1d", "1/3", "2/3", 0.5], ["Te", "1b", 0, 0, 0.5], ["Te", "1c", "1/3", "2/3", 0]]}}, "structure": {"cell": {"a": 4.606, "c": 7.556}, "sites": [["Hg", "1a", 0, 0, 0], ["Cd", "1b", "1/3", "2/3", 0.4985], ["Te", "1a", 0, 0, 0.3747], ["Te", "1b", "1/3", "2/3", 0.8731]], "relaxed_in": "r²SCAN+rVV10", "starting_structure": "a calculated one from the Open Quantum Materials Database"}, "ground_state": {"method": "r²SCAN+rVV10", "program": "dft", "energy_above_hull_meV_per_atom": 9, "magnetic_order": "none"}, "notes_on_the_results": {"notes": ["No polarisation or barrier is given. The reference is a non-polar structure halfway to the reversed crystal, but it has no gap, or one under 0.15 eV, in r²SCAN+rVV10 (whose gaps are usually too narrow). Each atom is taken straight to a nearby place of its kind in the reversed copy, so routes on which a group turns far, and most on which layers slide, aren't tried.", "With no path to it, a reference this high says little of how firmly the crystal is polar, and no depth is given for the polar well.", "A far one, in space group P4/mmm, lies 98.4 meV per atom above the crystal. It gives no polarisation, since it has no gap, or one under 0.15 eV, in r²SCAN+rVV10 (whose gaps are usually too narrow).", "A far one, in space group C2/m, lies 120 meV per atom above the crystal. It gives no polarisation, since it has no gap, or one under 0.15 eV, in r²SCAN+rVV10 (whose gaps are usually too narrow).", "The remaining notes are on the crystal's structure and ground state.", "In r²SCAN+rVV10, a gap as narrow as this crystal's is often half the real one, or less."]}, "run_times": {"this_property": ["r²SCAN+rVV10 relaxation, 4 runs (4 atoms): from 14 s (196 k-points, 8 steps) to 19 s (144 k-points, 12 steps) on 4 vCPUs (AMD EPYC), summing to 65 s.", "r²SCAN+rVV10 relaxation, 6 runs (4 atoms): from 12 s (1,936 k-points, 5 steps) to 82 s (1,792 k-points, 8 steps) on 16 vCPUs (AMD EPYC), summing to 2.7 min.", "The learned potential PET-OMat, screening of polarisation-switching paths (4 atoms, 2 paths): 14 s on 4 vCPUs (AMD EPYC).", "Together these used 48 vCPU-minutes."]}}